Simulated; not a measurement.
{"formula": "BaYFe4O7", "space_group": "C2", "property": "lattice thermal conductivity", "of": {"temperature_K": 300}, "method": {"name": "harmonic phonons by finite displacements in r²SCAN+U", "program": "Our DFT code for the forces and phonopy 4.13 for the interpolation, with our own scripts for the force constants and sums", "known_error": "In our tests of r²SCAN, 11 of 136 crystals with a measured structure had an imaginary mode, and in 7 crystals whose lowest mode was at 20i to 73i cm⁻¹, VASP's lay within 9 cm⁻¹ of it."}, "notes": ["Wavevectors q are in the reciprocal axes of the conventional cell. After ≡ comes the shortest equivalent one.", "The remaining notes are on the crystal's structure and ground state.", "In our tests on oxides, the gap in r²SCAN with a U missed measured ones by 0.5 eV on average, and was about as often too wide as too narrow.", "r²SCAN+U can choose the wrong magnetic order, or give one to a crystal that really has none.", "With a U, an order of the d orbitals can distort a crystal far more than it really does."], "caution": "Some of these results are doubtful; see the notes after them.", "structure": {"cell": {"a": 8.54, "b": 9.407, "c": 6.028, "beta": 132.32}, "sites": [["Ba", "2a", 0, 0, 0], ["Y", "2b", 0, 0.2525, 0.5], ["Fe", "4c", 0.0235, 0.6464, 0.7466], ["Fe", "4c", 0.2449, 0.3888, 0.2599], ["O", "2a", 0, 0.5218, 0], ["O", "2b", 0, 0.0151, 0.5], ["O", "2b", 0, 0.4977, 0.5], ["O", "4c", 0.1965, 0.7781, 0.4074], ["O", "4c", 0.2011, 0.2292, 0.0033]], "relaxed_in": "r²SCAN+U (U = 2.5 eV on Fe)", "starting_structure": "a calculated one from the Materials Project"}, "values": {"conductivity_W_per_m_K": null}, "ground_state": {"method": "r²SCAN+U", "program": "our DFT code", "energy_above_hull_meV_per_atom": 48, "magnetic_order": "antiferromagnetic"}, "notes_on_the_results": {"notes": ["No conductivity was calculated, since the Boltzmann equation needs every phonon to be real.", "There are imaginary modes at 4 of the 6 wavevectors that were calculated. The lowest calculated mode is 171i cm⁻¹ at the zone-boundary point q = (1, 0, 0) ≡ (0, 1, 0). It has 54% of its kinetic energy on Fe and 46% on O. O moves furthest. So the crystal would distort at 0 K, unless zero-point motion prevents it. Heat can make such a structure stable, which harmonic phonons can't show.", "Its d or f orbitals are ordered, and how its modes split depends on which of their states the search found.", "The remaining notes are on the crystal's structure and ground state.", "The crystal's relaxation began in space group I-4 with 13 atoms in the primitive cell, and didn't keep that symmetry.", "The lowest calculated mixture of competing phases rests on the fitted energy of Fe, with which that metal's compounds are usually off by 0.1 eV for each of its atoms, and seldom by over 0.3. Alloys and other metal-rich compounds of Fe are left out in r²SCAN+U, and one of them might lower the mixture."]}, "run_times": {"this_property": ["Our DFT code, r²SCAN+U single point, 188 runs (spin-polarised): from 50 s (26 atoms, 64 k-points) to 3.7 min (52 atoms, 32 k-points) on 16 vCPUs, summing to 5.6 h.", "Our DFT code, PBEsol+U single point, 2 runs (26 atoms, 30 k-points, spin-polarised): 33 to 60 s each on 4 vCPUs (AMD EPYC).", "Our DFT code, PBEsol+U single point (26 atoms, 108 k-points, spin-polarised): 43 s on 16 vCPUs (AMD EPYC).", "Our DFT code, PBEsol+U search for the lowest filling of the orbitals (26 atoms, 8 k-points, spin-polarised, light settings): 2.4 min on 4 vCPUs (AMD EPYC).", "Our DFT code, PBEsol+U relaxation (26 atoms, 30 k-points, spin-polarised, 8 steps): 28 s on 16 vCPUs (AMD EPYC).", "Our DFT code, PBEsol+U single point with band energies, 2 runs (26 atoms, 108 k-points, spin-polarised): 43 s (bands at 24 k-points) and 69 s (bands at 77 k-points) on 16 vCPUs (AMD EPYC).", "Our DFT code, PBEsol+U DFPT permittivity and Born charges with their ground state (26 atoms, 72 k-points, further k-points of its own for the field's response, spin-polarised): 3.9 min on 16 vCPUs (AMD EPYC).", "phonopy, phonon spectrum and thermal properties from given force constants (13 atoms): 7 s on 4 vCPUs (AMD EPYC).", "phonopy, phonon density of states from given force constants (13 atoms): 4 s on 4 vCPUs (AMD EPYC).", "Together these used 92 vCPU-hours."]}}